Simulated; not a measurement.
{"formula": "Cu2MnGa", "space_group": "Fm-3m", "property": "magnetocrystalline anisotropy and orbital moments", "method": {"name": "r²SCAN with spin–orbit coupling, by second variation with a local stand-in for r²SCAN's exchange–correlation kernel in the spins' response", "program": "dft", "known_error": "On 20 ferromagnetic metals in our tests, given their measured structures and orders, it had the measured easy direction for 15 and the anisotropy constant within a factor of two for 10, but another order can reverse its sign."}, "notes": ["The finest k-mesh has 5,832 points, with 42 empty bands and a smearing of 0.1 eV.", "By its cubic symmetry the crystal has no anisotropy of second order.", "The remaining notes are on the crystal's structure and ground state.", "r²SCAN can give a metal moments that are too large, or that the real one lacks, and can choose the wrong order."], "caution": "Some of these results are doubtful; see the notes after them.", "structure": {"cell": {"a": 5.914}, "sites": [["Cu", "8c", 0.25, 0.25, 0.25], ["Mn", "4a", 0, 0, 0], ["Ga", "4b", 0.5, 0.5, 0.5]], "relaxed_in": "r²SCAN", "starting_structure": "a calculated one from the Alexandria database"}, "values": {"anisotropy_constant_MJ_per_m3": null}, "ground_state": {"method": "r²SCAN", "program": "dft", "energy_above_hull_meV_per_atom": 25, "magnetic_order": "ferromagnetic"}, "notes_on_the_results": {"notes": ["The cell in which it was calculated lacks the crystal's cubic symmetry, so the constant below is only that cell's error, and isn't given as a value.", "Spin–orbit coupling is added to the collinear state by second variation. In r²SCAN the spin moments within atomic spheres are Cu 0.04, Mn 3.81, Ga −0.06 μB. The net spin moment gives μ₀M = 0.88 T.", "The spins come out lying in the plane at right angles to c. Along c they cost 0.0000 meV per magnetic atom more, so K = 0.0000 MJ/m³, to within about 0.0034 from the k-points and their smearing. K is too near its error, so which direction is easier isn't settled.", "In meV per magnetic atom, the energy along a less that along c is made of +0.0000 from spin–orbit coupling in second variation and +0.0000 from the dipolar fields of every atom's moment (without a sample's shape). Half the change in each element's spin–orbit energy is Cu +0.0000, Mn +0.0000, Ga +0.0000. That splits what two elements cause together equally between them, and would add up to the first part if second order were exact.", "Orbital moments within atomic spheres, in second variation, with the spins along c and then along a, and positive where parallel to the atom's spin: Cu 0.004 and 0.004; Mn 0.002 and 0.002 μB.", "The anisotropy field 2|K|/M would be 0.0001 T, but no field, magnetic hardness or energy product is given as a value, since K's sign isn't settled.", "The remaining notes are on the crystal's structure and ground state.", "The crystal's relaxation began in space group I4/mmm with 4 atoms in the primitive cell, and ended within 0.03 Å of the higher symmetry of space group Fm-3m."]}, "run_times": {"this_property": ["r²SCAN single point with force-theorem magnetic anisotropy, 2 runs (4 atoms, 9×9×9 k-mesh, spin-polarised): 57 s and 2.5 min (18×18×18 k-mesh for the non-self-consistent bands) on 4 vCPUs (Intel Xeon).", "pymatgen, Ewald sums of magnetic dipoles: 1 s on 4 vCPUs (Intel Xeon).", "Together these used 14 vCPU-minutes."]}}